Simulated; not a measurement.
{"formula": "NaLi2AsI6", "space_group": "R3", "property": "spin–orbit splittings at the band edges", "method": {"name": "r²SCAN with spin–orbit coupling", "program": "dft", "known_error": "In our tests on 11 semiconductors with no atom heavier than tellurium, r²SCAN's split-off energies were typically 5% under the measured ones (in Carrier and Wei, arXiv:cond-mat/0403409), while its gaps are usually too narrow, and its spin splittings have had only one test against measurement (Sakano et al., arXiv:1205.3005)."}, "notes": ["The bands, and so the gap, were made self-consistent with spin–orbit coupling, with no atom moved.", "Coordinates of k are in the reciprocal axes of the conventional cell.", "The remaining notes are on the crystal's structure and ground state.", "The gap of a halide in r²SCAN+rVV10 is typically 25 to 35% too narrow, by our tests.", "With spin–orbit coupling a gap in r²SCAN+rVV10 is usually too narrow, so it needn't be nearer the real one than the gap without."], "values": {"r²SCAN_gap_without_the_coupling_eV": 2.62, "r²SCAN_gap_with_the_coupling_eV": 2.31, "valence_top_at": "near k = (0.21, −0.17, 0.06)", "conduction_bottom_at": "near k = (0.25, −0.12, 0.13)", "valence_spin_splitting_meV": 130, "conduction_spin_splitting_meV": 56}, "structure": {"cell": {"a": 7.408, "c": 20.535}, "sites": [["Na", "3a", 0, 0, 0], ["Li", "3a", 0, 0, 0.1804], ["Li", "3a", 0, 0, 0.6951], ["As", "3a", 0, 0, 0.5111], ["I", "9b", 0.0085, 0.3355, 0.0994], ["I", "9b", 0.0392, 0.6923, 0.2606]], "relaxed_in": "r²SCAN+rVV10", "starting_structure": "a calculated one from the Alexandria database"}, "ground_state": {"method": "r²SCAN+rVV10", "program": "dft", "energy_above_hull_meV_per_atom": 40, "magnetic_order": "none"}, "notes_on_the_results": {"notes": ["Without the coupling, neither edge is a threefold level that lies clear of the other bands, so no split-off energy is given.", "Spins at the valence edge: the band's two branches lie 127 meV apart. The edge lies 0.188 Å⁻¹ from Γ, where time reversal makes them meet, and 117 meV higher than the band there. The mean of the two branches is higher at the edge too, and without the coupling the edge already lies 0.23 Å⁻¹ from Γ. So it has been moved by something besides the splitting, and no linear coefficient describes it. Close to Γ the band's branches part by 2αk, with α of 0.62 eV Å across [0 0 1] and next to nothing along it, which doesn't count as the edge's.", "Spins at the conduction edge: the band's two branches lie 56 meV apart. The edge is a valley away from the k-points at which time reversal makes them meet, so it has no linear coefficient. Of such points the band comes nearest to the edge at Γ, 6.1 meV higher, near which its branches part by 2αk, with α of 0.17 eV Å across [0 0 1] and 0.05 along it."]}, "run_times": {"this_property": ["r²SCAN single point, 2 runs (10 atoms): 8 s (3×3×3 k-mesh) and 24 s (5×5×5 k-mesh) on 4 vCPUs (Intel Xeon).", "r²SCAN single point with band energies, 3 runs (10 atoms, 3×3×3 k-mesh): from 24 s (bands at 38 k-points) to 32 s (bands at 52 k-points) on 4 vCPUs (Intel Xeon), summing to 82 s.", "r²SCAN+SOC single point with band energies (10 atoms, 3×3×3 k-mesh, with a search for the band edges over many further k-points): 36 s on 16 vCPUs (Intel Xeon).", "Together these used 17 vCPU-minutes."]}}